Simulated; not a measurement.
{"property": "migration barrier of a dopant or an impurity", "host": "GaP", "host_structure": "zinc-blende", "guest": "Zr", "defect": "interstitial Zr", "charge": 1, "unpaired_electrons": 3, "choice_of_charge": "A rough first look in r²SCAN tried the charges +4, +3, +2, +1 and 0. This one was taken as the lowest of those over part of the gap. It needn't be the stable one at a given Fermi level.", "definition": "The highest point of the lowest path that was found on which the guest can travel without end in at least one direction, counted from the defect's lowest form (a form is a relaxed local minimum), at a fixed charge and spin. As for diffusion in equilibrium, the path needn't pass through that form, though a guest that starts there has to get out of it first. The guest may take a host atom's site while that atom stays beside it (within 3.3 Å for the lowest form, unless the path has a lower one, and about 4.7 Å on the way, or 0.3 Å more in the larger cell). It leaves out the energy to form the defect, and any trapping at others.", "method": "Plane-wave PAW DFT in our DFT code, on the host's r²SCAN lattice, with the supercell fixed and all atoms free. Forms were relaxed from many starts and joined by climbing-image elastic bands, in r²SCAN at 420 eV, in 64 sites with 2×2×2 k-points. The search then went on from its low forms and hops in 216 sites with one mean-value k-point. In all it took 193 relaxations and 140 bands in r²SCAN. r²SCAN's barrier is from single points on the deciding structures, at 520 eV with 2×2×2 k-points. HSE06's adds to each of those the change from r²SCAN to HSE06 in the 64-site cell, where both relaxed the forms and the bands. HSE06 had no search of its own. The number of unpaired electrons was held, and a path on which it changes could be lower. A charged cell has a uniform background, and no correction, which would nearly cancel in a barrier. There is no zero-point, thermal, spin–orbit or added dispersion term.", "known_errors": "Against measured barriers of interstitials, r²SCAN missed 13 in covalent semiconductors, mostly silicon, by 0.11 eV on average (at worst 0.75 too low); 5 of H, Li and He in TiO₂, SnO₂ and In₂O₃ by 0.42 eV on average (at worst 1.15 too low); and 10 loosely measured ones, most in nitrides, by 0.43 eV on average (at worst 1.15 too low). HSE06 did about as well. None was of a halogen or in HfO₂, ZrO₂ or Al₂O₃, and a measured barrier can include trapping or be along a harder direction. The search can miss a lower form or path. A second one, with other random starts and twice the effort, moved 3 of 97 barriers by over 0.1 eV. VASP, on the same structures, came within 0.02 eV of 18 r²SCAN barriers of closed-shell defects in hosts with a gap, on average, and 0.11 at worst.", "doubts": ["Some of these results are doubtful; see the notes after them."], "migration_barrier_eV": {"r2SCAN": 2.33, "HSE06": 2.43}, "r2SCAN_barrier_is_for_travel": "in all three dimensions", "directions": {"about": "These are r²SCAN's as relaxed, and those by extent count from form A. Directions and planes are in the conventional cell, and stand for their equivalents, which together may span more dimensions than one path does. All but the lowest had a lighter search, and so are upper bounds.", "r2SCAN_barriers_by_extent_of_travel_eV": {"in all three dimensions": 2.33}}, "path": {"about": "Structures and energies here are r²SCAN's as relaxed, before the final single points, and energies count from form A. A letter stands for all of a form's copies by symmetry, and a hop may be taken either way. Up to five of the lowest forms are listed, with those on the path. Other atoms than those named may lie well off their sites.", "forms": {"A": {"r2SCAN_energy_eV": 0.0, "is": "Zr between the sites. Nearest to the guest are 4 Ga at 2.61 to 2.62 Å and 6 P at 2.78 Å."}, "B": {"r2SCAN_energy_eV": 0.93, "is": "Zr between the sites. Nearest to the guest are 4 P at 2.46 to 2.49 Å and 6 Ga at 2.88 to 2.90 Å."}, "C": {"r2SCAN_energy_eV": 1.88, "is": "Zr on a site of Ga, with a displaced Ga atom 2.8 Å from it. Nearest to the guest are 4 P at 2.51 to 2.59 Å and 1 Ga at 2.79 Å."}, "D": {"r2SCAN_energy_eV": 2.08, "is": "Zr on a site of Ga, with a displaced Ga atom 2.6 Å from it. Nearest to the guest are 4 P at 2.51 to 2.57 Å and 1 Ga at 2.62 Å."}, "E": {"r2SCAN_energy_eV": 2.17, "is": "Zr 0.7 Å from a site of Ga, with a displaced Ga atom 2.6 Å from it. Nearest to the guest are 4 P at 2.46 to 2.67 Å and 1 Ga at 2.61 Å."}}, "hops": [{"hop": 1, "between": ["A", "B"], "largest_moves": "Zr by 2.4 Å", "r2SCAN_energies_along_it_eV": [0.0, 0.32, 1.14, 2.33, 1.9, 1.12, 0.92, 0.92], "is_the_highest": true, "its_moments_or_occupations_change_on_the_way": true}], "a_sequence_of_hops_that_repeats": [1, 1], "at_the_highest_saddle": "Nearest to the guest are 3 P at 2.47 to 2.52 Å and 3 Ga at 2.57 to 2.71 Å."}, "other_spins_with_energies_over_this_lowest_form": [{"unpaired_electrons": 1, "lowest_form_eV": {"r2SCAN": 0.26, "HSE06": 0.29}, "top_of_its_path_eV": {"r2SCAN": 1.49, "HSE06": 1.59}}], "r2SCAN_as_relaxed_by_sites_in_the_supercell_eV": {"64": 2.41, "216": 2.33, "64, for the larger cell's form and saddle": 2.41}, "structures": {"about": "The cells are the host's r²SCAN ones. The atoms are those within 4.5 Å of the guest, in Å from it, as r²SCAN relaxed them. The saddle needn't lie beside the lowest form.", "space_group": "F-43m (216)", "conventional_cell_ang": [[5.451, 0.0, 0.0], [0.0, 5.451, 0.0], [0.0, 0.0, 5.451]], "supercell_ang": [[0.0, -16.353, 0.0], [-16.353, 0.0, 0.0], [0.0, 0.0, -16.353]], "lowest_form": ["Zr 0.00 0.00 0.00", "Ga 1.51 -1.51 1.51", "Ga -1.51 -1.52 -1.51", "Ga -1.51 1.51 1.51", "Ga 1.51 1.51 -1.51", "P 0.00 -2.78 0.00", "P 0.00 2.78 0.00", "P -2.78 0.00 0.00", "P 0.00 0.00 -2.78", "P 0.00 0.01 2.78", "P 2.78 0.01 0.00"], "highest_saddle": ["Zr 0.00 0.00 0.00", "P 0.54 -2.27 -0.82", "P -2.32 0.77 -0.58", "P 0.51 0.95 2.28", "Ga 2.26 -0.84 0.88", "Ga -0.88 -0.78 -2.36", "Ga -0.92 2.40 0.84", "Ga 1.90 2.07 -1.95", "P 3.31 0.70 -0.60", "P 0.57 0.73 -3.41", "P -2.13 -1.96 2.04", "Ga -0.82 -3.44 0.70", "P 0.54 3.52 -0.62", "Ga -0.81 -0.60 3.49", "Ga -3.63 -0.63 0.77"]}, "notes_on_the_results": {"doubts": ["If the spin changes on the way, to 1 unpaired electrons, the barrier in r²SCAN could be as low as 1.49 eV. The crossing between the spins wasn't calculated.", "If the spin changes on the way, to 1 unpaired electrons, the barrier in HSE06 could be as low as 1.59 eV. The crossing between the spins wasn't calculated."]}, "warnings_in_any_run_including_those_set_aside": {"cutoff_below_recommended": "The cutoff of 420 eV is below the recommended 500 eV.", "lost_moment": "At image 4: An atom or the cell lost its initial magnetic moment.", "changed_orbitals": "An atom's p, d or f electrons moved to other orbitals or atoms between two SCF runs.", "changed_spin": "The magnetic moment of an atom or the cell changed by 0.1 Bohr magnetons between two SCF runs.", "neb_electronic_states": "The barrier may be based on energies from two different electronic states.", "neb_end_point": "The first end point has a residual force of 0.0737 eV/Å, so the barrier from this end point is underestimated.", "barrier_in_doubt": "The path is highest at an end point, so it has no barrier, to the accuracy of force_tolerance."}, "run_times": ["a first look at one charge, with several r²SCAN relaxations side by side, in our DFT code (65 atoms): 1,968 s on 16 vCPUs (AMD EPYC).", "a stretch of the search, which is many r²SCAN relaxations and elastic bands, in our DFT code, 20 runs (65 atoms): 1,814 to 7,314 s each on 16 vCPUs (AMD EPYC).", "r²SCAN single point, in our DFT code, 6 runs (65 atoms): 32 to 85 s each on 16 vCPUs (AMD EPYC).", "a stretch of the search, which is many r²SCAN relaxations and elastic bands, in our DFT code, 6 runs (217 atoms): 3,703 to 9,320 s each on 32 vCPUs (Intel Xeon).", "r²SCAN single point, at the higher cutoff and on the finer mesh, in our DFT code, 7 runs (217 atoms): 374 to 762 s each on 16 vCPUs (AMD EPYC, Intel Xeon).", "r²SCAN single point, at the higher cutoff and on the finer mesh, in our DFT code, 5 runs (217 atoms): 327 to 889 s each on 32 vCPUs (AMD EPYC, Intel Xeon).", "relaxations in r²SCAN and then in HSE06, in our DFT code, 2 runs (65 atoms): 527 to 890 s each on 16 vCPUs (AMD EPYC, Intel Xeon).", "elastic bands in r²SCAN and then in HSE06, with their ends' relaxations, in our DFT code, 5 runs (65 atoms): 1,619 to 3,656 s each on 16 vCPUs (AMD EPYC, Intel Xeon).", "elastic bands in r²SCAN and then in HSE06, with their ends' relaxations, in our DFT code, 8 runs (65 atoms): 1,486 to 3,738 s each on 32 vCPUs (AMD EPYC, Intel Xeon).", "HSE06 single point, in our DFT code, 2 runs (65 atoms): 314 to 319 s each on 16 vCPUs (AMD EPYC)."]}